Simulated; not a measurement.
{"property": "how strain changes a point defect's energies", "host": "B20 CoSi", "formula": "CoSi", "defect": "Ni on a site of Co", "symbol": "Ni_Co", "method": "Plane-wave PAW DFT, in a supercell of 128 sites with 4×4×4 k-points, Methfessel–Paxton smearing of 0.2 eV and the defect's own symmetry, at 0 K and without vibrations, dispersion or spin–orbit coupling. It started on that site and was rattled and relaxed, and no other site was searched. PBEsol relaxed the atoms to 0.005 eV/Å without strain, and to 0.01 at each strain of the series. r²SCAN and RPBE each moved the atoms again, without strain. Each method has its own lattice and elastic constants, and its cutoff's middle is 390 eV in PBEsol, 570 eV in r²SCAN and 390 eV in RPBE. Each relaxed cell was searched for lower electronic states of that symmetry. A strained one starts from the unstrained structure and magnetic order, so another form may come lower under strain. Dipoles come from the stress less the perfect supercell's, averaged over the defect's own symmetry.", "known_error": "On about 4×4×4 k-points the main method (PBEsol, or RPBE in Fe, Co and Ni) missed 63 measured volumes of solutes and vacancies in elemental metals by just over 25% of their mean size on average, with every clear sign right, which narrowly fails a mark that was set beforehand. It was worst in iron and for both vacancies that were checked, whose contractions came out about twice the measured ones. No compound was checked. The series' departures from straight lines depend on the k-mesh, and are unsure.", "definitions": "Strain and stress are positive in tension. The conventional cell's a lies along x and its b in the plane of x and y, and tensors are listed as xx, yy, zz, yz, xz and xy. The elastic dipole is minus the formation energy's slope in the strain, with the atoms' chemical potentials fixed. The relaxation volume is that energy's slope in the pressure, where 1 Å³ is 6.24 meV/GPa. It's the crystal's change of volume at a fixed number of sites. An atom's listed neighbours are only its nearest, and may leave out bonds that are over about a tenth longer. Under biaxial strain the crystal is a film on the named plane with a free face, and under uniaxial stress a bar along the named direction with free sides, both by linear elasticity.", "notes": ["In r²SCAN the program doubted the state or energy of the defect (carriers_across_gap).", "At some strains the program doubted the state or energy of the defect (carriers_across_gap)."], "host_crystal": {"space_group": "P2_13", "a_b_c_Å": {"PBEsol": [4.385, 4.385, 4.385], "r²SCAN": [4.382, 4.382, 4.382], "RPBE": [4.458, 4.458, 4.458]}, "volume_per_atom_Å3": {"PBEsol": 10.54, "r²SCAN": 10.52, "RPBE": 11.08}, "bulk_modulus_GPa": {"PBEsol": 241, "r²SCAN": 246, "RPBE": 208}, "elastic_constants_in_PBEsol_GPa": {"C11": 406, "C12": 159, "C44": 131}}, "structure_in_PBEsol": {"point_group_within_0.04_Å": "3", "in_words": "One Ni has 7 Si at 2.32 to 2.43 Å, and lies on a site of Co, which in the perfect crystal has 7 neighbours at a mean 2.35 Å.", "nearest_atoms_Å": ["Ni 0.00 0.00 0.00", "Si -1.34 -1.34 -1.34", "Si 0.04 0.86 -2.18", "Si 0.86 -2.18 0.04", "Si -2.18 0.04 0.86", "Si 2.27 0.04 0.88", "Si 0.04 0.88 2.27", "Si 0.88 2.27 0.04"]}, "Bader_charges_and_volumes_in_PBEsol": "Ni -0.46 e and 11.0 Å³; the perfect host's Co -0.54 e and 11.1 Å³; the perfect host's Si +0.54 e and 10.0 Å³", "elastic_dipole_eV": {"PBEsol": [0.9, 0.9, 0.9, 0.3, 0.3, 0.3], "r²SCAN": [0.9, 0.9, 0.9, 0.3, 0.3, 0.3], "RPBE": [0.9, 0.9, 0.9, 0.3, 0.3, 0.3]}, "relaxation_volume_Å3": {"PBEsol": 0.6, "r²SCAN": 0.6, "RPBE": 0.7}, "slopes_of_the_formation_energy": {"meV_per_%_of_biaxial_strain": {"(0 0 1)": {"PBEsol": -11, "r²SCAN": -11, "RPBE": -11}}, "meV_per_%_of_strain_under_uniaxial_stress": {"[1 0 0]": {"PBEsol": -4, "r²SCAN": -4, "RPBE": -4}}}, "agreement_of_the_methods": "Each of the defect's volumes and slopes has 3 methods. Of the 1 that aren't close to zero, they agree on every sign, and their range is a median 5% of the largest size.", "series_in_PBEsol": {"hydrostatic_pressure": {"volume_change_%": [-1.5, 0.0, 1.5], "pressure_GPa": [3.76, 0.0, -3.48], "defect": {"change_in_formation_energy_meV": [14, 0, -14], "mean_distance_from_Ni_to_its_7_nearest_Si_Å": [2.365, 2.377, 2.389]}}, "biaxial_strain_on_(0 0 1)": {"strain_%": [-2.0, -1.0, 0.0, 1.0, 2.0], "stress_GPa": [-9.63, -4.6, 0.0, 4.21, 8.05], "volume_change_per_unit_strain": 1.22, "defect": {"change_in_formation_energy_meV": [23, 11, 0, -11, -21], "mean_distance_from_Ni_to_its_7_nearest_Si_Å": [2.357, 2.367, 2.377, 2.387, 2.398]}}, "uniaxial_stress_along_[1 0 0]": {"strain_%": [-1.0, 0.0, 1.0], "stress_GPa": [-3.31, 0.0, 3.02], "volume_change_per_unit_strain": 0.44, "defect": {"change_in_formation_energy_meV": [4, 0, -4], "mean_distance_from_Ni_to_its_7_nearest_Si_Å": [2.373, 2.377, 2.381]}}}, "run_times": ["PBEsol relaxation, in the DFT code (128 atoms): 24 s on 32 vCPUs (AMD EPYC).", "PBEsol relaxation and search for lower states of the perfect supercell, in the DFT code (128 atoms): 75 s on 32 vCPUs (AMD EPYC).", "PBEsol relaxation and search for lower states, in the DFT code (128 atoms): 162 s on 32 vCPUs (AMD EPYC).", "PBEsol relaxations and searches for lower states under strain of the perfect supercell, in the DFT code, 3 runs (128 atoms): 165 to 366 s each on 32 vCPUs (AMD EPYC).", "PBEsol relaxations and searches for lower states under strain, in the DFT code, 3 runs (128 atoms): 897 to 1,683 s each on 32 vCPUs (AMD EPYC, Intel Xeon).", "r²SCAN relaxation and search for lower states of the perfect supercell, in the DFT code (128 atoms): 139 s on 32 vCPUs (AMD EPYC).", "r²SCAN relaxation and search for lower states, in the DFT code (128 atoms): 492 s on 32 vCPUs (AMD EPYC).", "RPBE relaxation and search for lower states of the perfect supercell, in the DFT code (128 atoms): 73 s on 32 vCPUs (AMD EPYC).", "RPBE relaxation and search for lower states, in the DFT code (128 atoms): 296 s on 32 vCPUs (AMD EPYC)."]}